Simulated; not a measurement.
{"formula": "TiVBr6", "space_group": "P-31m", "property": "magnetic ground state among collinear orders", "method": {"name": "r²SCAN+U+rVV10 (U = 1.4 eV on Ti and 1 eV on V)", "program": "dft", "known_error": "On oxides and halides with a U in our tests, it told rightly whether a magnet has a net moment or is an antiferromagnet in 158 of 184, missed measured ordered moments by 0.3 μB on average, and gave an order to 10 of 11 that really have none. Its competing phases and elements may have used any of our builds. Put on one zero, their energies agreed within 0.13 meV per atom in nine of ten, but about one magnetic run in fifty ended in another state."}, "notes": ["The moments are spins alone, and a site's is that within a sphere whose radius is about 0.4 of its atom's shortest bond.", "In our tests on five chlorides and bromides, the gap in r²SCAN with a U was up to 1.5 eV too narrow."], "caution": "Some of these results are doubtful; see the notes after them.", "structure": {"cell": {"a": 6.516, "c": 6.189}, "sites": [["Ti", "1a", 0, 0, 0], ["V", "1b", 0, 0, 0.5], ["Br", "6k", 0.3127, 0, 0.2418]], "relaxed_in": "r²SCAN+U+rVV10 (U = 1.4 eV on Ti and 1 eV on V)", "starting_structure": "a calculated one from the Open Quantum Materials Database"}, "values": {"magnetic_order": "antiferromagnetic", "kind_of_order_is_decided_in_this_method": true, "net_moment_μB_per_formula_unit": 0.0, "site_moments_μB": {"V": [2.35, -2.35]}, "list_of_orders": [{"order": "the ground state's order (spins opposed in all of the V–V pairs at 6.20 Å and 2/3 at 6.52 Å)", "energy_meV_per_magnetic_atom": -14.8}, {"order": "parallel spins", "energy_meV_per_magnetic_atom": 0}, {"order": "spins opposed in none of the V–V pairs at 6.20 Å and 2/3 at 6.52 Å", "energy_meV_per_magnetic_atom": 0.4}, {"order": "spins opposed in all of the V–V pairs at 6.20 Å and none at 6.52 Å", "energy_meV_per_magnetic_atom": 158}]}, "ground_state": {"method": "r²SCAN+U+rVV10", "program": "dft", "energy_above_hull_meV_per_atom": 20}, "notes_on_the_results": {"notes": ["By their coarse meshes of k-points, the list's energies can be several meV off.", "Spins are opposed in all of the V–V pairs at 6.19 Å and in 2/3 at 6.52 Å. The spins form alternating (101) layers, 4.2 Å apart.", "This is the lowest state found from six collinear starts. The list's distances and energies, per V, are from rougher runs with fewer k-points, on the structure relaxed from parallel spins. With the two compared states relaxed and with the full k-points, this state lies 12.8 meV per V below parallel spins. The list leaves out further states, from +232 up. In the list, the state at +158 is a metal.", "The electrons with a U may settle in several states, and this is the lowest that a search found in this cell."]}}